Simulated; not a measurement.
{"material": "amorphous SiO₂/largely crystalline HfO₂ with an oxide layer of 50% Ac and 50% Hg", "family": "dipole layers between amorphous silica and largely crystalline hafnia", "design": {"dopant": "Hg", "codopant": "Ac", "share": 50}, "added_cations_1e14_per_cm2": {"Ac": 3.63, "Hg": 3.63}, "method": "Learned potentials made this structure. NEP89 quenched the two films, and PET-MAD relaxed them, and then, with every mass set to 25 u, melted the middle of the stack at 5000 K, held it at 3200 K for 4.5 ps, cooled it to 1400 K in 9 ps and then to 100 K, and relaxed it. r²SCAN at 500 eV (PAW, Γ point, dipole correction) then relaxed it for up to 12 steps, towards 0.12 eV/Å. Atoms tagged 0 stayed where the potentials put them, and those tagged 2 moved as one body. The undoped stacks' and crystalline oxides' values were calculated beforehand in the DFT code, with the same PAW files. A threshold shift is the vacuum step of a blank, which is the same stack with a layer of HfO₂, less this stack's.", "check_against_measurements": {"summary": "This method missed its check against measured shifts twice. At first, against the stack with no layer, only three of La, Al, Y, Mg and Sc had the right sign, where four were asked. The blank was brought in after that, and Ti, Ta, Sr and three lanthanides were tried, the last with Y standing in for them in the melt. Differences between layers were then 0.32 V off (root mean square), where 0.25 was allowed and predicting no change gives 0.44. Against the blank, ten of the 11 shifts were too negative, and two of the three measured as positive weren't reproduced. The most negative shift was about twice the largest reported for it, and for the four new elements with negative measured shifts, differences were no better than predicting none. So the check supports a large change's direction, and not its size. Most measured doses are unknown, and two values are inferred from abstracts. The other elements, and the gap, thickness and energy, are unchecked.", "properties": {"threshold shift": {"bar": "missed, with differences between layers 0.32 V off, where 0.25 was allowed and predicting no change gives 0.44, and two of three measured positive shifts not reproduced", "least_change_taken_as_resolved": "0.75 V"}}}, "limits": "There is no silicon channel, gate metal or fixed charge, and the layer was put at the interface by hand. The potentials have no explicit long-range electrostatics. PET-MAD's energies favour large dipoles more than r²SCAN's do, so it probably exaggerates differences between layers. The slab's free faces can set its gap. The melt's height is fixed by an assumed volume for each oxide, which the added thickness mostly repeats.", "zero_of_the_shifts": "The blank only adds HfO₂ to HfO₂, which should shift nothing, yet its vacuum step lies 0.26 ± 0.05 V from that of the stack with no layer, for an unknown cause. So the zero of these shifts is unsure by about that much, and those from the blank were mostly more negative than the measured ones.", "failed": "Only 79 of the 128 cells gave a value, which is too few for a fair mean. Left out: 38 because the gap was under 0.2 eV; 11 because an atom of the melt reached an outer face.", "run_times": ["melt and quench of 2 cells with the learned potential PET-MAD, 64 runs (162 atoms): 2,187 to 12,971 s each on 4 vCPUs (AMD EPYC, Intel Xeon).", "r²SCAN relaxation, 117 runs (162 atoms): 395 to 4,771 s each on 16 vCPUs (AMD EPYC, Intel Xeon).", "HSE06 single point (162 atoms): 1,364 s on 16 vCPUs (AMD EPYC)."]}